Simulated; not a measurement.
{"formula": "La2NBr2F", "space_group": "Ibam", "property": "point defect", "of": {"defect": "Br on N's site"}, "method": {"name": "HSE06 supercell at one k-point, with the atoms held where r²SCAN left them after a search in PBEsol, and corrected for its size", "program": "VASP 6.6.1, with our DFT code for the band gap and the permittivities, and pydefect 0.10.1 for the correction"}, "notes": ["Charges from +2 to −2 were calculated, in a supercell of 60 atoms whose images lie 12.0 Å apart. There, at one mean-value k-point, away from Γ, VASP relaxed 15 defect structures with PBEsol, and then, with r²SCAN, the best at each charge that the defect held. A relaxation stops, often at its first step in the second functional, once it is predicted to gain under 4 meV more in the first or 8 meV in the second, and that gain is counted. One that runs out of steps may have up to 50 meV left. The size correction (after Kumagai and Oba) uses a static permittivity of 12.2 to 18.1 by axis.", "Only the nearest neighbours are listed, so longer bonds may be left out.", "The remaining notes are on the crystal's structure and ground state.", "The gap of a halide in r²SCAN is typically 25 to 35% too narrow, by our tests."], "caution": "Some of these results are doubtful; see the notes after them.", "values": {"host_band_gap_eV": 3.76, "stable_charges": null, "transition_levels": [{"charges": "+2/+1", "above_valence_band_eV": null, "below_conduction_band_eV": null}, {"charges": "+1/0", "above_valence_band_eV": null, "below_conduction_band_eV": null}]}, "structure": {"cell": {"a": 6.016, "b": 14.862, "c": 5.983}, "sites": [["La", "8j", 0.2154, 0.0838, 0], ["N", "4a", 0, 0, 0.25], ["Br", "8j", 0.2323, 0.3193, 0], ["F", "4b", 0.5, 0, 0.25]], "relaxed_in": "r²SCAN", "starting_structure": "a calculated one, made by putting other elements into a structure from the Materials Project or the Crystallography Open Database and relaxing it with the learned potential PET-OMat"}, "ground_state": {"method": "r²SCAN", "program": "our DFT code", "energy_above_hull_meV_per_atom": 0, "magnetic_order": "none"}, "notes_on_the_results": {"notes": ["VASP then ran HSE06 on three of the defect's structures and on the perfect cell, with the atoms held. Those are the states that were stable in r²SCAN or might become so, and the hybrid hasn't tested any other charge. The valence-band top is the perfect cell's highest level, moved by r²SCAN's step from its k-point to the true top, and the gap of 3.8 eV is HSE06's by our DFT code.", "The study in r²SCAN has these doubts. At a charge of +1 the electron settles on La, whose empty 4f levels r²SCAN puts too low, so that charge's energy and levels aren't settled. Whether a charge more negative than +1 is stable isn't known, since that turns on an energy that this method can't give. The hybrid ran only on its structures, so a level beside a charge of +1 isn't settled here either.", "As the Fermi level rises through the gap, the defect's charge seems to go from +2 to +1, then 0. (+2/+1) isn't settled: at a charge of +1, the study in r²SCAN, with self-interaction taken out, traps its electron, and the hybrid binds it less than that study does, and by under 0.6 eV if at all, on a structure from that study. (+1/0) isn't settled: at a charge of +1, the study in r²SCAN, with self-interaction taken out, traps its electron, and the hybrid binds it less than that study does, and by under 0.6 eV if at all, on a structure from that study. It isn't known whether the defect can turn negative.", "Counting from the valence-band top, the study from r²SCAN's energies, in the same gap, has (+2/+1) at 2.69 eV; (+1/0) not settled. That study's energy at a charge of +1 isn't plain r²SCAN's, whose self-interaction tends to spread a carrier. The trapped electron's energy is taken from its orbital, as calculated in the same structure without that carrier. Not all of that study's levels are settled.", "At a charge of +2, it has 4 La at 2.81 Å, 2 F at 3.00 Å and 2 N at 3.03 Å, where N had 4 La at 2.34 Å, 2 N at 2.99 Å and 2 F at 3.01 Å.", "With self-interaction taken out, the study in r²SCAN traps an electron 1.07 eV from the conduction-band bottom, at a charge of +1. Methods can differ by half an eV or more on such a carrier, even on one structure.", "Much of the conduction-band bottom lies on La, whose 4f levels r²SCAN misplaces, so the defect's levels are less sure than usual.", "These further numbers aren't settled. A state at a charge of +1 isn't counted, since a carrier is bound less than in r²SCAN with its self-interaction taken out. If it is counted, then by HSE06's own states, at +2 and +1, (+2/+1) lies 0.40 eV below the conduction-band bottom.", "HSE06 often makes so wide a gap too narrow, by a few tenths of an eV or, in the widest, by over 2 eV, so levels may lie further from one edge or both than is given, and one just inside the true gap may be missed."], "on_the_method": {"known_error": "This sort of defect wasn't checked systematically, but donors' levels deeper than 0.1 eV were 0.3 eV from measured ones on average, and anion vacancies' 0.5 eV."}}, "run_times": {"this_property": ["Our DFT code, r²SCAN single point (12 atoms, 32 k-points): 9 s on 4 vCPUs (Intel Xeon).", "Our DFT code, HSE06 single point with band energies (12 atoms, 32 k-points, bands at 1 k-point): 82 s on 16 vCPUs (Intel Xeon).", "Our DFT code, r²SCAN single point with band energies (12 atoms, 64 k-points, bands at 4 k-points): 17 s on 4 vCPUs (Intel Xeon).", "Our DFT code, r²SCAN DFPT Γ-point phonons, permittivity and Born charges with their ground state (12 atoms, 32 k-points, further k-points of its own for the field's response): 37 s on 16 vCPUs (Intel Xeon).", "pydefect, finite-size charge corrections, 21 runs: 2 to 4 s each on 4 vCPUs, summing to 53 s.", "Its runs, timed or not, include those on the perfect crystal, and the semilocal search for the defect's structures."]}}